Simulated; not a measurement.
{"formula": "Mg4Zn3Sn", "space_group": "P4/mmm", "property": "relaxed structure and formation energy", "method": {"name": "r²SCAN", "program": "dft", "known_error": "On alloys and other crystals with few anions or none in our tests, it missed measured formation enthalpies by 0.05 eV per atom and volumes by 1.5% on average. Its competing phases and elements may have used any of our builds. Put on one zero, their energies agreed within 0.13 meV per atom in nine of ten, but about one magnetic run in fifty ended in another state."}, "notes": ["A learned potential took the relaxation's first steps, and DFT finished it. No distortion of lower symmetry was looked for, except any that an order of spins or orbitals brings, so the crystal may be unstable against one.", "The values with spin–orbit coupling rest on a further run, with no atom moved. All the others leave it out.", "The hull is built from a list of measured and predicted phases of these elements, in the same method. Most of those were relaxed by a learned potential and then loosely by DFT, which in a few left the potential's cell as it was.", "The states at the Fermi level are averaged over about 0.1 eV.", "A label such as Zn1 counts that element's sites, in the structure's order.", "The formation energy is relative to hcp Mg, hcp Zn and grey Sn.", "Our list of phases has no other structure of this formula, so none was compared.", "r²SCAN puts grey tin, the reference for Sn, about 0.1 eV per atom too far below white tin, the metal (against the real difference in Mehl et al., arXiv:2010.07168). So a metal's formation energy can be about 0.1 eV too high for each Sn atom, as our fit to measured intermetallics also finds, with a wide scatter. That changes its energy above the hull only where elemental Sn is a competing phase."], "structure": {"cell": {"a": 4.364, "c": 7.933}, "sites": [["Mg", "4i", 0, 0.5, 0.2299], ["Zn", "1a", 0, 0, 0], ["Zn", "1b", 0, 0, 0.5], ["Zn", "1c", 0.5, 0.5, 0], ["Sn", "1d", 0.5, 0.5, 0.5]], "relaxed_in": "r²SCAN", "before_relaxation": {"source": "a calculated one from the Alexandria database", "space_group": "P4/mmm", "cell": {"a": 4.425, "c": 8.001}, "sites": [["Mg", "4i", 0, 0.5, 0.2291], ["Zn", "1a", 0, 0, 0], ["Zn", "1b", 0, 0, 0.5], ["Zn", "1c", 0.5, 0.5, 0], ["Sn", "1d", 0.5, 0.5, 0.5]]}}, "values": {"formation_energy_eV_per_atom": -0.056, "energy_above_hull_meV_per_atom": 134, "cohesive_energy_eV_per_atom": 1.87, "band_gap_eV": 0.0, "states_at_fermi_level_per_eV_per_atom": 0.34, "unenhanced_sommerfeld_coefficient_mJ_per_K2_per_mol_of_atoms": 0.79, "density_g_per_cm3": 4.53, "volume_Å3_per_atom": 18.89, "magnetic_order": "none", "formation_energy_with_spin_orbit_eV_per_atom": -0.056, "band_gap_with_spin_orbit_eV": 0.0, "states_at_fermi_level_with_spin_orbit_per_eV_per_atom": 0.34, "dimensions_of_bonding": 3, "is_polar": false, "nearest_neighbours_Å": {"Mg–Zn": 2.84, "Mg–Sn": 3.06}, "neighbours": {"Mg": "6 Zn (4 at 2.84 and 2 at 3.06 Å), 2 Sn at 3.06 Å and 4 Mg at 3.09 Å [cuboctahedron]", "Zn1": "8 Mg at 2.84 Å and 4 Zn at 3.09 Å [cuboctahedron]", "Zn2": "8 Mg at 3.06 Å and 4 Sn at 3.09 Å [cuboctahedron]", "Zn3": "8 Mg at 2.84 Å and 4 Zn at 3.09 Å [cuboctahedron]", "Sn": "8 Mg at 3.06 Å and 4 Zn at 3.09 Å [cuboctahedron]"}, "lowest_mixture_of_other_formulas": [{"formula": "MgZn2", "space_group": "P6_3/mmc", "share_of_atoms": 0.562, "formation_energy_eV_per_atom": -0.165, "structure_is_from": "the Materials Project"}, {"formula": "Mg2Sn", "space_group": "Fm-3m", "share_of_atoms": 0.375, "formation_energy_eV_per_atom": -0.26, "structure_is_from": "the Materials Project"}, {"formula": "Mg", "share_of_atoms": 0.062}], "energy_above_that_mixture_meV_per_atom": 134}, "notes_on_the_results": {"notes": ["No lower state came from starting with parallel spins."]}, "run_times": {"relaxation_and_ground_state": ["The learned potential PET-MAD, first guess at the structure, which DFT may not use (8 atoms): 14 s on 4 vCPUs (Intel Xeon).", "r²SCAN single point, 5 runs (8 atoms): from 5 s (192 k-points, light settings) to 10 s (576 k-points) on 4 vCPUs (AMD EPYC), summing to 43 s.", "r²SCAN relaxation (8 atoms, 294 k-points, 4 steps): 13 s on 4 vCPUs (AMD EPYC).", "r²SCAN relaxation (8 atoms, 576 k-points, 4 steps): 8 s on 16 vCPUs (AMD EPYC).", "r²SCAN single point with band energies (8 atoms, 294 k-points, bands at 160 k-points): 13 s on 4 vCPUs (AMD EPYC).", "r²SCAN single point with density of states (8 atoms, 128 k-points, 1,024-point k-mesh for the density of states): 13 s on 4 vCPUs (AMD EPYC).", "r²SCAN+SOC single point with density of states (8 atoms, 128 k-points, 1,024-point k-mesh for the density of states): 14 s on 16 vCPUs (AMD EPYC).", "Together these used 12 vCPU-minutes."]}}